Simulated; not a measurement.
{"formula": "BaSbO2F", "space_group": "Cmcm", "property": "point defect", "of": {"defect": "F vacancy"}, "method": {"name": "r²SCAN supercell at one k-point, searched from several starting structures in PBEsol, corrected for its size, and set against HSE06's band edges", "program": "VASP 6.6.1, with our DFT code for the band edges and the permittivity, and pydefect 0.10.1 for the correction", "known_error": "Seven anion vacancies' levels were 0.6 eV from measured ones on average; formation energies were 0.5 eV off for Schottky and Frenkel pairs, nearly all in halides, and a like calculation of neutral oxygen vacancies was 0.8 eV off."}, "notes": ["Charges from +1 to −1 were calculated, in a supercell of 60 atoms whose images lie 10.7 Å apart. There, at one mean-value k-point, away from Γ, VASP relaxed seven defect structures with PBEsol, and then, with r²SCAN, the best at each charge that the defect held. A relaxation stops, often at its first step in the second functional, once it is predicted to gain under 4 meV more in the first or 8 meV in the second, and that gain is counted. One that runs out of steps may have up to 50 meV left. The size correction (after Kumagai and Oba) uses a static permittivity taken as 13 to 200 by axis. In our DFT code's perturbation theory with r²SCAN a polar vibration is too near zero in frequency to fix the permittivity, and that vibration is taken as real and very soft.", "The remaining notes are on the crystal's structure and ground state.", "The gap in r²SCAN is typically 20 to 30% too narrow, by our tests."], "caution": "Some of these results are doubtful; see the notes after them.", "values": {"host_band_gap_eV": 4.0, "stable_charges": [1, 0], "further_charges_may_be_stable": true, "transition_levels": [{"charges": "+1/0", "above_valence_band_eV": 2.89, "below_conduction_band_eV": 1.12}], "formation_energy_with_fermi_level_at_valence_band_top_eV": {"+1": -1.33, "0": 1.55}, "formation_energy_with_fermi_level_in_mid_gap_eV": 0.67, "growth_for_these_energies": {"favours_the_defect": "most", "chemical_potentials_from_elements_at_0_K_eV": {"F": -4.2}, "in_equilibrium_with": ["the phases into which the crystal would decompose, in its place", "elemental Sb", "solid BaF₂ from the Materials Project", "solid BaSb₂O₄ (structure by analogy)", "solid Ba₂Sb₂O₅ from the Materials Project"]}, "opposite_growth": {"chemical_potentials_from_elements_at_0_K_eV": {"F": -4.12}, "in_equilibrium_with": ["the phases into which the crystal would decompose, in its place", "elemental Sb", "solid BaF₂ from the Materials Project", "solid BaSb₂O₄ (structure by analogy)", "solid BaSb₂O₆ from the Materials Project"], "adds_to_formation_energy_eV": 0.08}, "unpaired_electrons": {"+1": 0, "0": 1}, "capture_of_a_carrier": {"charge_before": 0, "captures": "hole", "zero_phonon_line_eV": 2.89, "relaxation_energy_eV": 0.65, "mean_phonon_energy_meV": 47, "huang_rhys_factor": 13.7, "classical_barrier_to_nonradiative_capture_eV": 1.94, "emission_peak_if_radiative_eV": 2.24, "emission_width_at_300_K_eV": 0.48}}, "structure": {"cell": {"a": 5.56, "b": 12.583, "c": 5.328}, "sites": [["Ba", "4c", 0, 0.1456, 0.25], ["Sb", "4c", 0, 0.4282, 0.25], ["O", "8e", 0.2735, 0, 0], ["F", "4c", 0, 0.7573, 0.25]], "relaxed_in": "r²SCAN", "starting_structure": "a calculated one from the Open Quantum Materials Database"}, "ground_state": {"method": "r²SCAN", "program": "our DFT code", "energy_above_hull_meV_per_atom": 86, "magnetic_order": "none"}, "notes_on_the_results": {"notes": ["Aligned by the mean electrostatic potential, HSE06's valence-band top lies 0.45 eV below r²SCAN's, and its conduction-band bottom 0.28 eV above r²SCAN's, whose gap is 3.27 eV with the supercell's settings. These values leave out spin–orbit coupling, which hardly changes the ground state's gap. Unless it is said below, a deep level stays put while those edges move, so its depth changes by that edge's shift.", "It isn't clear whether one of its orbitals shifts with a band edge from r²SCAN to HSE06, which leaves its acceptor level (between 3.54 and 4.00 eV above the valence-band top) unsettled.", "At a charge of +1, its 4 nearest Ba (at first 2.93 to 3.12 Å away) move about 0.2 Å outwards, and its 4 nearest Sb (at first 3.51 to 3.54 Å away) move about 0.05 Å inwards. At a charge of 0, with one unpaired electron and 53% of the atoms' spin on four Ba and two Sb, its 4 nearest Ba (at first 2.93 to 3.12 Å away) move about 0.15 Å outwards, and its 4 nearest Sb (at first 3.51 to 3.54 Å away) move about 0.1 Å inwards. At a charge of −1, its 4 nearest Ba (at first 2.93 to 3.12 Å away) move about 0.1 Å outwards, and its 4 nearest Sb (at first 3.51 to 3.54 Å away) move about 0.1 Å inwards.", "These energies put the crystal 86 meV per atom above its competing phases of other formulas, so it is taken as level with them, which narrows the chemical potentials' range or fixes them.", "At a charge of 0 the defect can capture a hole from the valence-band top, which frees 2.89 eV. The atoms then move, by 4.1 amu^½ Å in mass-weighted distance, and give 0.65 eV to phonons, so the emission peaks at 2.24 eV. Of that relaxation, 0.46 eV is the correction for the cell's size, mostly for the ions' polarisation beyond it. The motion and its forces are only those within the cell. By the forces that set off that motion, the phonons' mean energy is 47 meV, and so the Huang–Rhys factor is 14. That makes the band 0.41 eV wide at half its height in the cold, and 0.48 eV at 300 K. The two states' parabolas cross 1.9 eV up, which is the classical barrier to capture without light. Any error in HSE06's gap passes into these energies. Stiff modes rule the phonons' mean energy, so the Huang–Rhys factor is a lower bound. In our tests in GaN, this method's emission peaks were 0.15 to 0.9 eV too low.", "The energy at a charge of −1 turns on whether one of its orbitals shifts with a band edge from r²SCAN to HSE06, so neither that nor its levels are settled. Whether a charge more negative than 0 is stable isn't known, since that turns on an energy that this method can't give.", "These numbers aren't settled, and are only for information. With the Fermi level at the valence-band top, the formation energy came out at 5.09 eV at a charge of −1. Counted from the valence-band top, the runs put the level (0/−1) at 3.54 eV.", "F₂ and O₂ are taken as no richer than at 1000 K and 1 bar, and all else is at 0 K. With the Fermi level less than 1.33 eV above the valence-band top its energy is below zero, so it would form until it had pushed the Fermi level back. No growth is in equilibrium with so unstable a crystal. Its own atoms' chemical potentials are on average 0.09 eV higher than those that are used, and one element's may be many times that, which would shift the formation energies, but not the levels.", "HSE06 often makes so wide a gap too narrow, by a few tenths of an eV or, in the widest, by over 2 eV, so levels may lie further from one edge or both than is given, and one just inside the true gap may be missed. The edges' error also passes into the formation energies of charged states, and of those with a shallow or localised carrier."]}, "run_times": {"this_property": ["Our DFT code, r²SCAN single point (10 atoms, 48 k-points): 17 s on 4 vCPUs (Intel Xeon).", "Our DFT code, HSE06 single point with band energies (10 atoms, 36 k-points, bands at 2 k-points): 81 s on 16 vCPUs (Intel Xeon).", "Our DFT code, r²SCAN single point with band energies (10 atoms, 162 k-points, bands at 4 k-points): 19 s on 4 vCPUs (Intel Xeon).", "Our DFT code, r²SCAN DFPT Γ-point phonons, permittivity and Born charges with their ground state (10 atoms, 48 k-points, further k-points of its own for the field's response): 20 s on 16 vCPUs (Intel Xeon).", "pydefect, finite-size charge corrections, 8 runs: 3 to 4 s each on 4 vCPUs, summing to 25 s.", "Its runs, timed or not, include those on the perfect crystal, and any on an element, but not those behind its hull of competing phases."]}}